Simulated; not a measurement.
{"formula": "Li2In2SiS6", "space_group": "Cc", "property": "relaxed structure and ground state", "method": {"name": "r²SCANh", "program": "dft", "in_general": "The crystal is relaxed with density functional theory in a plane-wave PAW code, using r²SCANh, a hybrid of r²SCAN with a tenth of exact exchange, with spin. DFT starts from a learned potential's guess (PET-MAD or PET-OMat) where that lies near the starting structure, and from the starting structure too where the guess goes far. A few collinear magnetic orders are tried wherever a moment survives, and the relaxation keeps the starting symmetry unless such an order lowers it. All this is at 0 K, for perfectly ordered crystals, without zero-point energy, spin–orbit coupling, a Hubbard U or long-range dispersion forces. Here r²SCAN relaxes each crystal first and searches its magnetic orders. r²SCANh then relaxes it again on a coarser k-mesh, and its energy is corrected to the usual mesh by the change that r²SCAN shows between the two. That leaves an error of about 2 meV per atom in an insulator, and up to 20 in a metal. Where both functionals give a crystal no moments and a gap of over 0.15 eV, and r²SCAN shows that the coarser mesh displaces its structure, that is corrected in the same way."}, "structure": {"cell": {"a": 12.155, "b": 7.069, "c": 12.132, "beta": 110.04}, "sites": [["Li", "4a", 0, 0.1007, 0], ["Li", "4a", 0.2082, 0.2936, 0.6596], ["In", "4a", 0.0214, 0.4028, 0.309], ["In", "4a", 0.344, 0.0693, 0.0042], ["Si", "4a", 0.2739, 0.232, 0.2481], ["S", "4a", 0.0156, 0.2552, 0.4911], ["S", "4a", 0.2009, 0.2556, 0.0635], ["S", "4a", 0.2067, 0.0145, 0.7996], ["S", "4a", 0.2252, 0.4763, 0.3219], ["S", "4a", 0.3953, 0.2284, 0.6187], ["S", "4a", 0.4583, 0.2428, 0.3047]], "relaxed_in": "r²SCANh", "starting_structure": "a measured one from the Crystallography Open Database", "before_relaxation": {"space_group": "Cc", "cell": {"a": 12.074, "b": 7.022, "c": 12.08, "beta": 110.06}, "sites": [["Li", "4a", 0, 0.0979, 0], ["Li", "4a", 0.2106, 0.3069, 0.6538], ["In", "4a", 0.0235, 0.402, 0.3089], ["In", "4a", 0.3443, 0.0703, 0.0039], ["Si", "4a", 0.2761, 0.2326, 0.2491], ["S", "4a", 0.0171, 0.2553, 0.4912], ["S", "4a", 0.2023, 0.2611, 0.0637], ["S", "4a", 0.2066, 0.0141, 0.7994], ["S", "4a", 0.2287, 0.4776, 0.3252], ["S", "4a", 0.397, 0.2287, 0.6183], ["S", "4a", 0.4616, 0.2431, 0.3035]]}}, "values": {"volume_Å3_per_atom": 22.26, "density_g_per_cm3": 3.15, "formation_energy_eV_per_atom": -1.068, "band_gap_eV": 3.31, "least_direct_gap_eV": 3.31, "magnetic_order": "none"}, "measured": ["Measured at an unlisted temperature: a = 12.074 Å, b = 7.022 Å, c = 12.080 Å and β = 110.06° (Yin et al., Inorganic Chemistry, 2012; COD 4329223). The relaxed volume is 1.8% larger. In the measured cell, the relaxed fractional coordinates put every atom within 0.12 Å of its measured place."], "notes_on_the_results": {"notes": ["Relaxed Li₂In₂SiS₆: space group Cc, 22 atoms in the primitive cell, 22.26 Å³ per atom, 3.15 g/cm³", "Neighbours: Li1 and Li2 have 4 S at 2.50 to 2.61 Å [LiS₄, with angles of 88 to 124°]. In1 and In2 have 4 S at 2.47 to 2.52 Å [InS₄ tetrahedron, angles 94 to 119°]. Si has 4 S (3 at 2.11 and 1 at 2.12 Å) [SiS₄ tetrahedron, angles 105 to 114°]. S1 and S5 have 2 In at 2.47 to 2.48 Å and 2 Li at 2.53 to 2.54 Å. S2, S3, S4 and S6 have 1 Si at 2.11 to 2.12 Å, 1 In at 2.48 to 2.52 Å and 1 Li at 2.50 to 2.61 Å. The shortest Li–Si distance is 3.53 Å, In–Si 3.54 Å, In–In 3.71 Å, Li–Li 3.82 Å and Li–In 3.83 Å.", "DFT ends in this structure both from the starting structure and from a learned potential's guess. Those two relaxations were in r²SCAN, from whose result r²SCANh went on.", "Formation energy: −1.068 eV per atom, from bcc Li (space group Im-3m), tetragonal In (space group I4/mmm), Si (space group Fd-3m) and orthorhombic S₈ (space group Fddd).", "Magnetism: no moments.", "r²SCAN had relaxed the crystal to 22.34 Å³ per atom.", "Band gap (r²SCANh): 3.31 eV, direct, at Γ. On this structure r²SCAN's gap is 2.68 eV, and direct."]}, "run_times": {"this_calculation": ["The learned potential PET-MAD, first guess at the structure, which DFT may not use (22 atoms): 13 s on 4 vCPUs (AMD EPYC).", "r²SCAN single point, 4 runs (22 atoms): from 12 s to 16 s (both of those: 81 k-points) on 16 vCPUs (AMD EPYC), summing to 56 s.", "r²SCAN single point (22 atoms, 15 k-points): 23 s on 4 vCPUs (Intel Xeon).", "r²SCAN relaxation, 2 runs (22 atoms, 5 steps): 7 s (15 k-points) and 15 s (24 k-points) on 16 vCPUs (AMD EPYC).", "r²SCANh relaxation (22 atoms, 15 k-points, 5 steps): 36 s on 16 vCPUs (AMD EPYC).", "r²SCAN single point with band energies (22 atoms, 24 k-points, bands at 54 k-points): 12 s on 16 vCPUs (AMD EPYC).", "r²SCAN single point with band energies (22 atoms, 24 k-points, bands at 5 k-points): 27 s on 4 vCPUs (Intel Xeon).", "r²SCANh single point (22 atoms, 24 k-points): 14 s on 32 vCPUs (AMD EPYC).", "Together these used 45 vCPU-minutes."]}}